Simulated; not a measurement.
{"formula": "ZnIn2SnF6", "space_group": "R-3", "property": "spin–orbit splittings at the band edges", "method": {"name": "r²SCAN with spin–orbit coupling", "program": "dft", "known_error": "In our tests on 11 semiconductors with no atom heavier than tellurium, r²SCAN's split-off energies were typically 5% under the measured ones (in Carrier and Wei, arXiv:cond-mat/0403409), while its gaps are usually too narrow, and its spin splittings have had only one test against measurement (Sakano et al., arXiv:1205.3005)."}, "notes": ["The bands, and so the gap, were made self-consistent with spin–orbit coupling, with no atom moved.", "The crystal has an inversion, which with time reversal keeps every level twofold, so no band's spins are split.", "Coordinates of k are in the reciprocal axes of the conventional cell.", "The remaining notes are on the crystal's structure and ground state.", "The gap of a halide in r²SCAN is typically 25 to 35% too narrow, by our tests."], "structure": {"cell": {"a": 6.589, "c": 12.777}, "sites": [["Zn", "3a", 0, 0, 0], ["In", "6c", 0, 0, 0.2426], ["Sn", "3b", 0, 0, 0.5], ["F", "18f", 0.0506, 0.2561, 0.1046]], "relaxed_in": "r²SCAN", "starting_structure": "a calculated one from the Alexandria database"}, "values": {"r²SCAN_gap_without_the_coupling_eV": 2.22, "r²SCAN_gap_with_the_coupling_eV": 2.19, "valence_top_at": "near k = (0, 0, 0.75)", "conduction_bottom_at": "near k = (0.68, −0.34, 0.46)", "valence_spin_splitting_meV": 0, "valence_spin_splitting_coefficient_α_eV_Å": 0, "conduction_spin_splitting_meV": 0, "conduction_spin_splitting_coefficient_α_eV_Å": 0}, "ground_state": {"method": "r²SCAN", "program": "dft", "energy_above_hull_meV_per_atom": 113, "magnetic_order": "none"}, "notes_on_the_results": {"notes": ["Without the coupling, neither edge is a threefold level that lies clear of the other bands, so no split-off energy is given."]}, "run_times": {"this_property": ["r²SCAN+SOC single point with band energies (10 atoms, 4×4×4 k-mesh, with a search for the band edges over many further k-points): 11 s on 16 vCPUs (AMD EPYC)."]}}